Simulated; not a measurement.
{"formula": "ZrS3", "space_group": "Cmcm", "property": "Seebeck coefficient against doping and temperature", "of": {"carriers": "holes"}, "method": {"name": "Boltzmann equation at a constant relaxation time, on HSE06's bands with spin–orbit coupling, as our own script fitted them to its levels and r²SCAN's", "program": "The DFT code and BoltzTraP2 26.3.1", "known_error": "In our only tests with gaps over 1 eV in r²SCAN, on three oxides and TiCoSb, whose gaps reach 2.2 eV, it fell short of all 14 measured coefficients, typically by a third. Our checks add no k-points between the lines that a note describes, so a value can occasionally be off by several times what they show, above all where many bands cross near an edge, as in a supercell."}, "notes": ["Each mass is that of one parabolic band with as many holes and the same conductivity or Seebeck coefficient.", "While one sign of carrier conducts, the coefficient depends on how the relaxation time changes with energy, and not on its length. The second set of values has scattering in proportion to the density of states, which in doped crystals missed measurements by more, nearly always falling short, and sometimes had the wrong sign.", "Doping only moves the Fermi level in the static crystal's bands, which is crude at 10²¹ per cm³. Phonon drag and polarons are left out, and whether the crystal can be so doped or so heated isn't calculated.", "The remaining notes are on the crystal's structure and ground state.", "The gap in r²SCAN+rVV10 is typically 20 to 30% too narrow, by our tests."], "caution": "Some of these results are doubtful; see the notes after them.", "structure": {"cell": {"a": 5.144, "b": 18.237, "c": 3.637}, "sites": [["Zr", "4c", 0, 0.1742, 0.25], ["S", "4c", 0, 0.7233, 0.25], ["S", "8g", 0.2015, 0.9118, 0.25]], "relaxed_in": "r²SCAN+rVV10", "starting_structure": "a calculated one from the Alexandria database"}, "values": {"net_doping_per_cm3": [1e+18, 1e+19, 1e+20, 1e+21], "seebeck_coefficient_microvolt_per_K": {"300 K": [559, 364, 190, 92], "600 K": [700, 502, 312, 152], "900 K": [766, 568, 372, 188]}, "seebeck_coefficient_with_scattering_by_density_of_states_microvolt_per_K": {"300 K": [474, 278, 102, 59], "600 K": [603, 406, 219, 104], "900 K": [684, 487, 295, 140]}, "seebeck_coefficient_by_axis_microvolt_per_K": {"a": {"300 K": [527, 330, 153, 90], "600 K": [661, 463, 275, 130], "900 K": [731, 533, 338, 162]}, "b": {"300 K": [507, 310, 130, 99], "600 K": [662, 466, 282, 162], "900 K": [758, 560, 368, 200]}, "c": {"300 K": [576, 381, 206, 92], "600 K": [712, 514, 322, 156], "900 K": [773, 575, 379, 192]}}, "conductivity_over_relaxation_time_1e18_per_ohm_m_s": {"300 K": [0.019, 0.19, 1.7, 13], "600 K": [0.015, 0.15, 1.5, 14], "900 K": [0.014, 0.14, 1.4, 14]}, "conductivity_over_relaxation_time_by_axis_1e18_per_ohm_m_s": {"a": {"300 K": [0.016, 0.15, 1.2, 6.2], "600 K": [0.0089, 0.088, 0.83, 6.4], "900 K": [0.0071, 0.07, 0.69, 5.9]}, "b": {"300 K": [0.0031, 0.03, 0.21, 0.99], "600 K": [0.0016, 0.016, 0.14, 1.2], "900 K": [0.0013, 0.013, 0.13, 1.2]}, "c": {"300 K": [0.039, 0.39, 3.6, 31], "600 K": [0.034, 0.34, 3.4, 34], "900 K": [0.034, 0.34, 3.4, 34]}}, "undoped_seebeck_coefficient_microvolt_per_K": {"900 K": -434}, "undoped_seebeck_coefficient_with_scattering_by_density_of_states_microvolt_per_K": {"900 K": -868}, "undoped_seebeck_coefficient_by_axis_microvolt_per_K": {"a": {"900 K": -545}, "b": {"900 K": -420}, "c": {"900 K": -406}}, "undoped_conductivity_over_relaxation_time_1e18_per_ohm_m_s": {"900 K": 0.0001}, "undoped_conductivity_over_relaxation_time_by_axis_1e18_per_ohm_m_s": {"a": {"900 K": 6e-05}, "b": {"900 K": 1e-05}, "c": {"900 K": 0.00023}}, "undoped_carriers_of_each_sign_per_cm3": {"900 K": 2100000000000000.0}, "fermi_level_below_the_valence_band_top_eV": {"300 K": [-0.1, -0.04, 0.03, 0.15], "600 K": [-0.28, -0.16, -0.03, 0.13], "900 K": [-0.48, -0.3, -0.11, 0.1]}, "conductivity_mass_in_electron_masses": {"300 K": [1.5, 1.5, 1.7, 2.2], "600 K": [1.9, 1.9, 1.9, 2.1], "900 K": [2.0, 2.0, 2.0, 2.0]}, "seebeck_mass_in_electron_masses": {"300 K": [1.7, 1.7, 1.9, 3.3], "600 K": [2.5, 2.5, 2.6, 3.1], "900 K": [2.7, 2.8, 2.8, 2.9]}, "highest_power_factor_over_relaxation_time_1e10_W_per_m_K2_s": {"300 K": 11, "600 K": 32, "900 K": 49}, "doping_at_that_power_factor_per_cm3": {"300 K": 1e+21, "600 K": 1e+21, "900 K": 1e+21}, "seebeck_coefficient_at_that_power_factor_microvolt_per_K": {"300 K": 92, "600 K": 152, "900 K": 188}, "with_a_coefficient_of_at_least_100_microvolt_per_K": {"highest_power_factor_over_relaxation_time_1e10_W_per_m_K2_s": {"300 K": 9.6}, "doping_at_that_power_factor_per_cm3": {"300 K": 7e+20}, "seebeck_coefficient_at_that_power_factor_microvolt_per_K": {"300 K": 101}}, "gap_of_these_bands_eV": 1.82}, "ground_state": {"method": "r²SCAN+rVV10", "program": "dft", "energy_above_hull_meV_per_atom": 7, "magnetic_order": "none"}, "notes_on_the_results": {"notes": ["The bands are r²SCAN's, corrected by a fit to HSE06's own levels at 53 k-points. Near the edges the fit misses a point that is left out of it by about 6 meV, on average.", "The bands have a gap of 1.82 eV, against a gap of 1.28 eV in r²SCAN with spin–orbit coupling.", "Within 0.3 eV of their top, the valence bands have maxima at the zone-boundary point k = (0, 1, 0) (one valley) and at a point near k = (0.21, 0.01, 0) (2 valleys, 0.16 eV lower). Here k is in the reciprocal axes of the conventional cell. Valleys with a barrier of under 15 meV between them count as one. Where two bands cross, the interpolation can make the crossing look like a valley.", "The sums count the calculated bands' states within 1.2 eV of the band edges, with BoltzTraP2's limit on the Fermi function's argument (fd._FD_XMAX) set to 60. For the second set, our script finds the mean squared velocity at each energy in bins of 0.005 meV, on up to eight randomly shifted k-meshes.", "BoltzTraP2 interpolated the bands from 694 k-points that symmetry leaves distinct, and misses further points near the edges by about 1 meV. The crystal's lattice planes lie up to 9.1 Å apart, so each k-point near a band edge was put on a line of 16 across the zone, at right angles to those planes. As a check, the sums were repeated with lines of half as many, and with a Fourier series that is smoother from one line to the next, each time with other random shifts. That changes the given tables of Seebeck coefficients and conductivities by 1% or less, with a coefficient's size taken as at least 86 μV/K and at most 500.", "The undoped values hang on the gap, and the coefficient above all on the assumption that electrons and holes have the same relaxation time. At 900 K they hold only for a perfect crystal, since a real one's defects can outnumber so few carriers. At 300 and 600 K so few carriers cross the gap that they aren't given.", "The values without an axis are for grains of all orientations side by side. It can conduct under 5% as well along b as it does at best, so the coefficient there is of little use.", "The highest power factor is sought among the dopings of 10¹⁷ to 10²¹ per cm³ that give the coefficient the carriers' own sign, and leave the Fermi level within 0.5 eV of the gap. At 300, 600 and 900 K it is still rising at one of those limits. At 300 K its coefficient is under 100 μV/K in size, so the carriers' own conduction of heat would leave a poor thermoelectric.", "The remaining notes are on the crystal's structure and ground state.", "The crystal lies 7 meV per atom above another structure of this formula, one from the Materials Project in space group P2_1/m."]}, "run_times": {"this_property": ["r²SCAN single point, 2 runs (8 atoms): 4 s (60 k-points) and 17 s (200 k-points) on 4 vCPUs.", "r²SCAN single point with band energies, 2 runs (8 atoms, 60 k-points): 6 s (bands at 4 k-points) and 22 s (bands at 83 k-points) on 4 vCPUs.", "r²SCAN+SOC single point with band energies, 5 runs (8 atoms, 60 k-points): from 5 s (bands at 16 k-points) to 15 s (bands at 78 k-points) on 16 vCPUs, summing to 54 s.", "Gaussian-process model of a hybrid's correction to the bands, 3 runs: 1 to 2 s each on 4 vCPUs (Intel Xeon), summing to 5 s.", "HSE06+SOC single point with band energies, 2 runs (8 atoms, 48 k-points, light settings): 52 s (bands at 21 k-points) and 57 s (bands at 16 k-points) on 16 vCPUs (AMD EPYC).", "r²SCAN+SOC single point with band energies, 3 runs (8 atoms, 60 k-points, bands at 155 k-points): 54 to 62 s each on 16 vCPUs (Intel Xeon), summing to 2.9 min.", "BoltzTraP2, band interpolation and Boltzmann transport, 3 runs (8 atoms, 11 bands): from 15 s (384 irreducible k-points) to 18 s (694 irreducible k-points) on 4 vCPUs (AMD EPYC), summing to 50 s.", "BoltzTraP2, band interpolation and search for valleys (8 atoms, 11 bands, 235 irreducible k-points): 3 s on 4 vCPUs (AMD EPYC).", "Together these used 96 vCPU-minutes."]}}